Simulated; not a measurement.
{"formula": "Be2GeSiP4", "space_group": "I-4", "property": "point defect", "of": {"defect": "Si on Ge's site"}, "method": {"name": "HSE06 supercell at one k-point, with the atoms held where r²SCAN left them after a search in PBEsol, and corrected for its size", "program": "VASP 6.6.1, with our DFT code for the band gap and the permittivities, and pydefect 0.10.1 for the correction", "known_error": "This sort of defect wasn't checked systematically, but donors' levels deeper than 0.1 eV were 0.3 eV from measured ones on average, and anion vacancies' 0.5 eV."}, "notes": ["Charges from +2 to −2 were calculated, in a supercell of 48 atoms whose images lie 9.6 Å apart. There, at one mean-value k-point, away from Γ, VASP relaxed 15 defect structures with PBEsol, and then, with r²SCAN, the best at each charge that the defect held. A relaxation stops, often at its first step in the second functional, once it is predicted to gain under 4 meV more in the first or 8 meV in the second, and that gain is counted. One that runs out of steps may have up to 50 meV left. The size correction (after Kumagai and Oba) uses a static permittivity of 10.2 to 10.6 by axis.", "VASP then ran HSE06 on one of the defect's structures and on the perfect cell, with the atoms held. Those are the states that were stable in r²SCAN or might become so, and the hybrid hasn't tested any other charge. The valence-band top is the perfect cell's highest level, moved by r²SCAN's step from its k-point to the true top, and the gap of 1.6 eV is HSE06's by our DFT code.", "An electron that might trap itself beside it wasn't sought. Only the nearest neighbours are listed, so longer bonds may be left out."], "values": {"host_band_gap_eV": 1.58, "stable_charges": [0], "transition_levels": []}, "structure": {"cell": {"a": 5.152, "c": 10.293}, "sites": [["Be", "2a", 0, 0, 0], ["Be", "2c", 0, 0.5, 0.25], ["Ge", "2b", 0, 0, 0.5], ["Si", "2d", 0, 0.5, 0.75], ["P", "8g", 0.2306, 0.2437, 0.1274]], "relaxed_in": "r²SCAN", "starting_structure": "a calculated one from the Open Quantum Materials Database"}, "ground_state": {"method": "r²SCAN", "program": "our DFT code", "energy_above_hull_meV_per_atom": 0, "magnetic_order": "none"}, "notes_on_the_results": {"notes": ["The defect is neutral at every Fermi level, with no level found in the gap. No positive state was found to be stable in the gap. No negative state was found to be stable in the gap.", "Counting from the valence-band top, the study from r²SCAN's energies, in the same gap, has no level in the gap.", "At a charge of 0, it has 4 P at 2.25 Å, where Ge had 4 P at 2.32 Å.", "The remaining notes are on the crystal's structure and ground state.", "At its size, the gap in r²SCAN is typically 20 to 40% too narrow, by our tests, and can be under half the real one."]}, "run_times": {"this_property": ["Our DFT code, r²SCAN single point (8 atoms, 75 k-points): 7 s on 4 vCPUs (AMD EPYC).", "Our DFT code, HSE06 single point with band energies (8 atoms, 128 k-points, bands at 2 k-points): 36 s on 16 vCPUs (AMD EPYC).", "Our DFT code, r²SCAN single point with band energies (8 atoms, 128 k-points, bands at 4 k-points): 7 s on 4 vCPUs (AMD EPYC).", "Our DFT code, r²SCAN DFPT Γ-point phonons, permittivity and Born charges with their ground state (8 atoms, 128 k-points, 432-point k-mesh for the density and further k-points of its own for the field's response): 24 s on 16 vCPUs (AMD EPYC).", "pydefect, finite-size charge corrections, 12 runs: 2 to 3 s each on 4 vCPUs (AMD EPYC), summing to 28 s.", "Its runs, timed or not, include those on the perfect crystal, and the semilocal search for the defect's structures."]}}